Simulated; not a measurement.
{"formula": "BaBi2As2", "space_group": "R-3m", "property": "optical response and colour of a metal", "method": {"name": "r²SCAN+rVV10", "program": "dft", "known_error": "In our tests on 21 metals, its reflectance near 633 nm missed the measured one by 4 percentage points in the median, but by 19 to 28 in copper, TiN and AuAl₂, and in an earlier test by 38 in VN."}, "notes": ["The spectrum is that of independent particles, without local fields or spin–orbit coupling. The free electrons' damping isn't calculated, but taken as 0.1 eV. The transitions between bands are smeared by 0.1 eV, and their lifetimes, which would smooth peaks and dips, are left out.", "A reflectance is a flat surface's at normal incidence, and the colour is that of its mirror reflection in daylight. They and ε are means over polarisations. The film is free-standing and has that mean ε, and the sunlight is AM1.5G. The sphere is far smaller than the wavelength, and a value for a range is a mean over photon energy. The dip is the lowest clear local minimum from 390 to 750 nm, and its place is only rough.", "Local fields would change ε most for light polarised perpendicular to its layers.", "The lowest plasmon is taken as the first energy at which ε₁ rises through zero with an ε₂ under 2, or under 5 if that zero is sharp. The strongest peak of energy loss can lie far higher. Over 8 eV ε₁ often grazes zero, so the plasmon can be many eV wide, and another zero could have counted. Its energy hasn't been tested against measurement."], "values": {"unscreened_plasma_energy_of_free_electrons_eV": 3.94, "least_unscreened_plasma_energy_over_polarisations_eV": 1.52, "polarisation_of_plasmon_and_onset": "across c", "lowest_plasmon_eV": 12.14, "interband_onset_eV": null, "reflectance_percent": {"450 nm": 47, "550 nm": 45, "633 nm": 44, "650 nm": 42}, "permittivity_at_633_nm": {"ε1": 8.9, "ε2": 13}, "dip_in_reflectance": {"wavelength_nm": 690, "reflectance_percent": 40}, "interband_ε2": {"0.5 eV": 56, "0.75 eV": 37, "1 eV": 19, "1.25 eV": 11, "1.5 eV": 11, "2 eV": 14, "3 eV": 16, "5 eV": 6.3}, "colour_CIELAB": {"L*": 73, "a*": 0, "b*": -2, "C*": 2}, "sunlight_absorbed_by_an_opaque_piece_percent": 50, "daylight_through_a_10_nm_film_percent": 29, "width_of_hyperbolic_range_eV": 0.07, "absorption_of_a_small_sphere_in_water_um2_per_um3": {"400 to 700 nm": 12, "700 to 1350 nm": 7.0}, "mean_interband_ε2_from_800_to_2500_nm": 24}, "structure": {"cell": {"a": 4.654, "c": 25.267}, "sites": [["Ba", "3a", 0, 0, 0], ["Bi", "6c", 0, 0, 0.2116], ["As", "6c", 0, 0, 0.4122]], "relaxed_in": "r²SCAN+rVV10", "starting_structure": "a calculated one from the Alexandria database"}, "ground_state": {"method": "r²SCAN+rVV10", "program": "dft", "energy_above_hull_meV_per_atom": 113, "magnetic_order": "none"}, "notes_on_the_results": {"notes": ["The free electrons' plasma energy is 3.94 eV (4.7 across c and 1.5 along c). The plasmon is given for light polarised across c, where the crystal conducts best. That polarisation's ε₁ first rises through zero at 1.66 eV, but with an ε₂ of 13 that is too damped to count as a plasmon. The lowest zero that is sharp, or has little loss, is the plasmon at 12.14 eV.", "Up to 8 eV, the mean ε₂ of the transitions between bands has local peaks of 55 at 0.5 eV and 19 at 3.3 eV. For light polarised across c, the ε₂ of the transitions between bands is already over 1 at 0.3 eV, the lowest energy that is looked at, so no onset is given. A clear window, in which it stays under 1 just above the plasmon, is looked for only where the plasmon lies under 5 eV.", "At 633 nm, depending on the polarisation, it reflects 45% across c and 41% along c, a contrast of 5 points by the unrounded values.", "Between 0.5 and 5 eV, a small sphere of it in water absorbs with its most prominent peak at 1.68 eV, where its cross-section for each volume is 10 μm² per μm³ and ε is 0.50 + 13i for the polarisation that absorbs most. By 5 eV that cross-section has risen further, to 75. The sphere's plasmon needs ε₁ near −3.5 and a small ε₂.", "From 1.07 eV to 1.14 eV the crystal is hyperbolic: ε₁ is negative for one polarisation and positive for another, and in both larger in size than ε₂. The loss matters least at 1.09 eV, where ε is −21 + 19i across c and 7.9 + 6.8i along c. Its lower end is set by the positive ε₁, and just beyond it ε is 7.3 + 7.5i along c. Its upper end is set by the negative ε₁, and just beyond it ε is −16 + 16i across c."]}, "run_times": {"this_property": ["r²SCAN+rVV10 single point with independent-particle optics (5 atoms, 400 k-points, 85 bands, k·p interpolation between the k-points): 31 s on 4 vCPUs (AMD EPYC)."]}}